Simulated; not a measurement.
{"formula": "YMg14Hf", "space_group": "Amm2", "property": "Bader charges", "method": {"name": "r²SCAN, with Bader's analysis of the density", "program": "our DFT code", "known_error": "In our tests on over 100 crystals, our DFT code's and VASP's mean charges of an element differed by 0.01 e in the median, and by about 0.3 e at most, in perchlorates, where our DFT code's match a calculation with all the electrons."}, "notes": ["Sites are numbered by element in the order of the structure's list, and are given only where an element's atoms differ by 0.05 e or more.", "A Bader charge is not an oxidation state: in a salt it's usually smaller, and in an alloy it also counts how the atoms share the space.", "Our own script averages the atoms' charges, and gives any maximum of the density on a bond between two like atoms of a non-metal or metalloid to those atoms.", "Electrons between the atoms, as in an electride, count as an atom's unless the density has a maximum there.", "The values leave out spin–orbit coupling."], "caution": "The crystal's structure or ground state is in some doubt; see the notes after the results.", "structure": {"cell": {"a": 10.319, "b": 6.406, "c": 11.275}, "sites": [["Y", "2a", 0, 0, 0], ["Mg", "2b", 0.5, 0, 0.0022], ["Mg", "2b", 0.5, 0, 0.503], ["Mg", "4c", 0.2436, 0, 0.343], ["Mg", "4c", 0.2552, 0, 0.8338], ["Mg", "4d", 0, 0.2468, 0.2524], ["Mg", "4e", 0.5, 0.2467, 0.254], ["Mg", "8f", 0.2536, 0.2471, 0.588], ["Hf", "2a", 0, 0, 0.5132]], "relaxed_in": "r²SCAN", "starting_structure": "a calculated one from the Alexandria database"}, "values": {"mean_charges_e": {"Y": 0.9, "Mg": 0.31, "Hf": -5.29}, "charges_of_unlike_sites_e": {"Mg1": -0.04, "Mg2": -0.5, "Mg3": 0.76, "Mg4": -0.09, "Mg5": 0.73, "Mg6": -0.21, "Mg7": 0.64}, "mean_basin_volumes_Å3": {"Y": 22.0, "Mg": 19.6, "Hf": 76.3}}, "ground_state": {"method": "r²SCAN", "program": "our DFT code", "energy_above_hull_meV_per_atom": 79, "magnetic_order": "none"}, "notes_on_the_results": {"notes": ["The remaining notes are on the crystal's structure and ground state.", "Learned potentials relaxed some other structures of this formula and put them higher, and DFT didn't calculate them, so one may still be lower."]}, "run_times": {"this_property": ["Our DFT code, r²SCAN single point with Bader charges (16 atoms, 576 k-points): 92 s on 16 vCPUs (AMD EPYC)."]}}